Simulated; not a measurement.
{"formula": "Sc4AgAl", "space_group": "C2/m", "property": "magnetic ground state among collinear orders", "method": {"name": "r²SCAN", "program": "dft", "known_error": "On metals with no moment on V to Ni or in an f shell in our tests, it told rightly whether a magnet has a net moment or is an antiferromagnet in 4 of 7, gave moments to 7 of 18 that have no magnetic order, and made weak magnets' moments several times too large. Its competing phases and elements may have used any of our builds. Put on one zero, their energies agreed within 0.13 meV per atom in nine of ten, but about one magnetic run in fifty ended in another state."}, "notes": ["The moments are spins alone, and a site's is that within a sphere whose radius is about 0.4 of its atom's shortest bond.", "A label such as Sc1 counts that element's sites, in the structure's order.", "The polarisation is averaged over about 0.1 eV.", "r²SCAN can give a metal moments that are too large, or that the real one lacks, and can choose the wrong order."], "caution": "Some of these results are doubtful; see the notes after them.", "values": {"magnetic_order": "ferromagnetic", "kind_of_order_is_decided_in_this_method": false, "net_moment_μB_per_formula_unit": 2.93, "magnetisation_T": 0.26, "site_moments_μB": {"Sc1": 0.38, "Sc2": 0.43, "Ag": 0.03}, "spin_polarisation_at_fermi_level_percent": 28, "list_of_orders": [{"order": "parallel spins", "energy_meV_per_magnetic_atom": 0}, {"order": "spins opposed in none of the Sc1–Sc1 pairs at 3.22 Å, none of the Sc1–Sc2 pairs at 3.22 Å, none of the Sc2–Sc2 pairs at 3.24 Å and all of the Sc1–Sc2 pairs at 3.47 Å", "energy_meV_per_magnetic_atom": 2.7}, {"order": "spins opposed in none of the Sc1–Sc1 pairs at 3.22 Å, none of the Sc1–Sc2 pairs at 3.22 Å, all of the Sc2–Sc2 pairs at 3.24 Å and all of the Sc1–Sc2 pairs at 3.47 Å", "energy_meV_per_magnetic_atom": 10.4}, {"order": "spins opposed in all of the Sc1–Sc1 pairs at 3.22 Å, none of the Sc1–Sc2 pairs at 3.22 Å, none of the Sc2–Sc2 pairs at 3.24 Å and none of the Sc1–Sc2 pairs at 3.47 Å", "energy_meV_per_magnetic_atom": 10.8}]}, "structure": {"cell": {"a": 11.771, "b": 3.37, "c": 6.797, "beta": 106.74}, "sites": [["Sc", "4i", 0.3453, 0, 0.6725], ["Sc", "4i", 0.3467, 0, 0.1738], ["Ag", "2a", 0, 0, 0], ["Al", "2c", 0, 0, 0.5]], "relaxed_in": "r²SCAN", "starting_structure": "a calculated one from the Alexandria database"}, "ground_state": {"method": "r²SCAN", "program": "dft", "energy_above_hull_meV_per_atom": 52}, "notes_on_the_results": {"notes": ["By their coarse meshes of k-points, the list's energies can be several meV off.", "The magnetic order is undecided, since the lowest states are too close to rank with confidence. One of them has opposed spins and no net moment, and the values are for another.", "This is the lowest state found from 26 collinear starts. The list's distances and energies, per Sc, are from rougher runs with fewer k-points, on the structure relaxed from parallel spins. With the two compared states relaxed and with the full k-points, the best other state lies 1.0 meV per Sc higher. The list leaves out further states, from +13.1 up."]}}